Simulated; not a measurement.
{"formula": "HfZr2Ni4Bi2Sb2", "space_group": "I-42m", "property": "band gap under pressure", "method": {"name": "r²SCAN, from cells of slightly less and more volume with the shape and atoms relaxed, at 0 K", "program": "dft", "known_error": "In our tests of r²SCAN on nine mostly stiff crystals without moments, the gap's dE/d ln V was on average 1.0 eV from the measured one and its dE/dP 7 meV per GPa, though a soft crystal's error per GPa can be many times that."}, "notes": ["The slopes leave out spin–orbit coupling, which can change them."], "caution": "Some of these results are doubtful; see the notes after them.", "values": {"gap_slope_with_pressure_meV_per_GPa": -0.7, "gap_slope_with_log_volume_eV": 0.08, "least_direct_gap_slope_with_log_volume_eV": -0.11, "hydrostatic_bulk_modulus_GPa": 113}, "structure": {"cell": {"a": 6.143, "c": 12.02}, "sites": [["Hf", "2a", 0, 0, 0], ["Zr", "4d", 0, 0.5, 0.25], ["Ni", "8i", 0.2359, 0.2359, 0.125], ["Bi", "4e", 0, 0, 0.2683], ["Sb", "4c", 0, 0.5, 0]], "relaxed_in": "r²SCAN", "starting_structure": "a calculated one from the Open Quantum Materials Database"}, "ground_state": {"method": "r²SCAN", "program": "dft", "energy_above_hull_meV_per_atom": 14, "band_gap_eV": 0.69, "band_gap_with_spin_orbit_eV": 0.64, "magnetic_order": "none"}, "notes_on_the_results": {"notes": ["With 2% less and more volume (steps of 0.02 in ln V), and the shape and atoms relaxed, the pressure changes by +2.36 and −2.14 GPa, which is a bulk modulus of 113 GPa. Each 1% of volume changes a by 0.33% and c by 0.34%.", "The r²SCAN gap changes by −2 meV when squeezed and by +1 meV when stretched, so dE/d ln V is 0.08 eV and dE/dP is −0.7 meV per GPa.", "The least direct gap changes by +2 meV when squeezed and by −3 meV when stretched, so its dE/d ln V is −0.11 eV and its dE/dP is 1.0 meV per GPa.", "A slope of under 1 eV in the volume is within the method's error, so even its sign is unsure.", "The remaining notes are on the crystal's structure and ground state.", "Without spin–orbit coupling, a narrow gap in r²SCAN of a compound of Sb, Te, Hg or Tl can be too wide as well as too narrow."]}, "run_times": {"this_property": ["r²SCAN relaxation in a fixed cell, 5 runs (11 atoms, 200 k-points): from 9 s (2 steps) to 18 s (4 steps) on 16 vCPUs (AMD EPYC), summing to 67 s.", "r²SCAN single point with band energies, 3 runs (11 atoms, 5×5×5 k-mesh, bands at 33 k-points): 22 to 25 s each on 4 vCPUs (AMD EPYC), summing to 70 s.", "Together these used 23 vCPU-minutes."]}}